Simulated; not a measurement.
{"property": "migration barrier, by several methods", "host": "SiC", "host_structure": "3C", "defect": "interstitial Na", "charge": 1, "unpaired_electrons": 0, "definition": "The highest point of the lowest path that was found on which the guest can travel without end in at least one direction, counted from the defect's lowest form (a form is a relaxed local minimum), at a fixed charge and spin. As for diffusion in equilibrium, the path needn't pass through that form, though a guest that starts there has to get out of it first. The guest may take a host atom's site while that atom stays beside it (within 3.3 Å for the lowest form, unless the path has a lower one, and about 4.7 Å on the way, or 0.3 Å more in the larger cell). It leaves out the energy to form the defect, and any trapping at others. That path is r²SCAN's, for travel in all three dimensions. Only this charge was tried. It needn't be the stable one at a given Fermi level.", "in_every_method": "The structures are r²SCAN's, in fixed supercells on the host's r²SCAN lattice, and the other methods' values are at those. A method shares the doubts of those that it builds on. There is no zero-point, thermal or spin–orbit term, and the two functionals have no added dispersion term. The values are for supercells with no spin polarisation, and a state with opposite moments on two parts of the defect can be lower. A charged cell has a uniform background, and no correction, which would nearly cancel in a barrier.", "check_against_measurements": "Only the two functionals were set against measurements of anything like this defect. The search can miss a lower form or path, which no later method would mend, and a measured barrier can include trapping or be along a harder direction.", "methods": [{"method": "r²SCAN", "program": "dft", "how": "Plane-wave PAW DFT, on the host's r²SCAN lattice, with the supercell fixed and all atoms free. Forms were relaxed from many starts and joined by climbing-image elastic bands, in r²SCAN at 420 eV, in 128 sites with one mean-value k-point. The search then went on from its low forms and hops in 250 sites with one mean-value k-point. In all it took 50 relaxations and 18 bands in r²SCAN. r²SCAN's barrier is from single points on the deciding structures, at 520 eV with 2×2×2 k-points. Those runs were made earlier, and aren't among the times below.", "known_error": "It missed 10 loosely measured barriers of interstitials, most in nitrides, by 0.43 eV on average (at worst 1.15 too low).", "barrier_eV": 1.96}, {"method": "HSE06", "program": "dft", "how": "r²SCAN's value, plus the change from r²SCAN to HSE06 in self-consistent single points, in 128 sites at 520 eV with one mean-value k-point.", "known_error": "With its own structures it did about as well as r²SCAN on those.", "barrier_eV": 1.97}, {"method": "RPA+ on r²SCAN's orbitals", "program": "dft", "how": "r²SCAN's value, plus the change from r²SCAN to exact exchange with random-phase correlation and a local short-range correction, evaluated once on r²SCAN's orbitals. That is for the whole cell of 128 sites at 500 eV, without the cores' correlation, at the one k-point (½, ½, 0).", "known_error": "It wasn't checked on this sort of defect, and was no nearer than r²SCAN to other guests' measured barriers. Another k-point moved its change by up to 0.24 eV in a test with a small gap, and by 0.03 or less in four others.", "barrier_eV": 2.01, "each_run_with_its_scf": ["22.5 minutes on 32 vCPUs, with 24 GiB", "22.0 minutes on 32 vCPUs, with 24 GiB"]}, {"method": "RPA+ on HSE06's orbitals", "program": "dft", "how": "HSE06's value, plus the change from HSE06 to exact exchange with random-phase correlation and a local short-range correction, evaluated once on HSE06's orbitals. That is for the whole cell of 128 sites at 500 eV, without the cores' correlation, at the one k-point (½, ½, 0).", "known_error": "It wasn't checked on this sort of defect, and was no nearer than r²SCAN to other guests' measured barriers. Other k-points moved its change by up to 0.05 eV in five hops in Si and Ge.", "barrier_eV": 2.01, "each_run_with_its_scf": ["27.8 minutes on 32 vCPUs, with 38 GiB", "29.8 minutes on 32 vCPUs, with 38 GiB"]}, {"method": "CCSD(T) embedded in RPA+", "program": "dft", "how": "The value in RPA+ on HSE06's orbitals, plus the change when coupled cluster with singles, doubles and perturbative triples replaces it for 40 electrons on and around 1 Na, 4 C and 6 Si, in the same cell and at the same k-point. It keeps about 8 to 11 virtual natural orbitals for each occupied one, with an MP2 correction for more. The rest of the crystal stays in RPA+.", "known_error": "It wasn't checked on this sort of defect, and was no nearer than r²SCAN to other guests' measured barriers. A larger region or more virtual orbitals moved it by up to 0.03 eV in five simple closed-shell hops.", "barrier_eV": 2.01, "each_run_with_its_scf_and_rpa": ["52.9 minutes on 32 vCPUs, with 38 GiB", "52.4 minutes on 32 vCPUs, with 38 GiB"]}], "warnings_in_those_runs": {"correlation_precision": "With these settings, the correlated method runs partly below double precision."}, "structures": {"about": "r²SCAN's places in the smaller cell, in Å, of the atoms near the change, at the minimum and then at the saddle, where like atoms are paired by nearness. The saddle needn't lie beside the minimum, so the arrows needn't show a single hop, and an atom's periodic image may be nearer to the guest than the place that is shown. A star marks CCSD(T)'s region.", "unit_cell_ang": [[4.356, 0.0, 0.0], [0.0, 4.356, 0.0], [0.0, 0.0, 4.356]], "supercell_ang": [[0.0, 8.713, 8.713], [8.713, 0.0, 8.713], [8.713, 8.713, 0.0]], "atoms": ["Na* 0.00 0.00 0.00 → 0.56 0.55 0.56", "C* 1.15 -1.15 1.15 → 1.14 -1.23 1.15", "C* -1.15 1.14 1.14 → -1.23 1.14 1.15", "C* 1.15 1.15 -1.15 → 1.15 1.15 -1.23", "C* -1.14 -1.14 -1.14 → -1.05 -1.05 -1.05", "Si* 0.00 0.00 2.32 → -0.10 -0.10 2.43", "Si* 2.32 0.00 0.00 → 2.43 -0.10 -0.10", "Si* 0.00 2.32 0.00 → -0.10 2.43 -0.10", "Si* -2.32 0.00 0.00 → -2.21 0.02 0.02", "Si* 0.00 -2.32 0.00 → 0.02 -2.21 0.02", "Si* 0.00 0.00 -2.32 → 0.02 0.02 -2.21", "Si 2.18 2.18 2.18 → 2.17 2.16 2.16", "C 1.10 1.10 3.30 → 1.07 1.07 3.28", "C 3.30 1.10 1.11 → 3.28 1.07 1.07", "C 1.10 3.30 1.11 → 1.07 3.28 1.07"]}, "run_times": ["r²SCAN single point, in the DFT code, 2 runs (129 atoms): 9 to 11 s each on 16 vCPUs (AMD EPYC).", "HSE06 single point, in the DFT code, 2 runs (129 atoms): 49 to 50 s each on 16 vCPUs (AMD EPYC).", "RPA+ single point on r²SCAN's orbitals, in the DFT code, 2 runs (129 atoms): 1,324 to 1,353 s each on 32 vCPUs (AMD EPYC).", "RPA+ single point on HSE06's orbitals, in the DFT code, 2 runs (129 atoms): 1,668 to 1,792 s each on 32 vCPUs (AMD EPYC).", "CCSD(T) within RPA+ single point on HSE06's orbitals, in the DFT code, 2 runs (129 atoms): 3,146 to 3,177 s each on 32 vCPUs (AMD EPYC)."]}